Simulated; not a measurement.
{"formula": "MgCoCr4O8", "space_group": "F-43m", "property": "infrared spectrum", "method": {"name": "r²SCAN+U (U = 2.3 eV on Co and 1 eV on Cr), from the harmonic vibrations at Γ and the Born charges, with those charges from Berry phases, and with the electronic permittivity in HSE06", "program": "dft", "known_error": "In our tests of r²SCAN on 200 measured infrared and Raman lines of 41 crystals, half of the frequencies were within 1.6% and nine in ten within 7%, soft ones worst, but no intensity was compared with a measurement; none of those tests was on a magnet."}, "notes": ["In our tests HSE06's electronic permittivity was 5% below the measured one in MnO, and 7 to 25% below PBEsol+U's in four oxides.", "By symmetry, the optical modes are 3A1 + 3E, seen in Raman spectra alone; 7T2, seen in both Raman and infrared spectra; and 3T1, seen in neither.", "Only a few kinds of bond are examined in naming a mode's motion, so it may also stretch others.", "The magnetic order has less symmetry than the atoms, and the modes are averaged over its domains, so any splitting that it causes is left out.", "The lines are at their harmonic, transverse frequencies. Stability away from Γ wasn't calculated. Intensities are areas, averaged over directions and for a mole of the formula as it's written. A relative one has the largest as 100, and is null where symmetry forbids the line. Only the main shares of the kinetic energy are given.", "The remaining notes are on the crystal's structure and ground state.", "In our tests on oxides, the gap in r²SCAN with a U missed measured ones by 0.5 eV on average, and was about as often too wide as too narrow.", "r²SCAN+U can choose the wrong magnetic order, or give one to a crystal that really has none."], "caution": "The crystal's structure or ground state is in some doubt; see the notes after the results.", "values": {"infrared_active_lines": 7, "strongest_line_cm-1": 476, "its_intensity_km_per_mol": 6247, "total_intensity_km_per_mol": 9351, "highest_polar_longitudinal_frequency_cm-1": 728, "lines": [{"frequency_cm-1": 200, "symmetry": "T2", "relative_intensity": 2, "raman_active": true, "kinetic_energy": "Co 69%, Cr 19%"}, {"frequency_cm-1": 207, "symmetry": "T1", "relative_intensity": null, "raman_active": false, "kinetic_energy": "Cr 79%, O 21%"}, {"frequency_cm-1": 272, "symmetry": "T2", "relative_intensity": 0, "raman_active": true, "kinetic_energy": "Mg 49%, Cr 25%, O 20%"}, {"frequency_cm-1": 312, "symmetry": "E", "relative_intensity": null, "raman_active": true, "kinetic_energy": "Cr 98%"}, {"frequency_cm-1": 404, "symmetry": "T2", "relative_intensity": 12, "raman_active": true, "kinetic_energy": "Cr 54%, Mg 29%"}, {"frequency_cm-1": 427, "symmetry": "T1", "relative_intensity": null, "raman_active": false, "kinetic_energy": "O 100%"}, {"frequency_cm-1": 449, "symmetry": "E", "relative_intensity": null, "raman_active": true, "kinetic_energy": "O 100%"}, {"frequency_cm-1": 455, "symmetry": "T1", "relative_intensity": null, "raman_active": false, "kinetic_energy": "O 79%, Cr 21%"}, {"frequency_cm-1": 462, "symmetry": "A1", "relative_intensity": null, "raman_active": true, "kinetic_energy": "Cr 95%"}, {"frequency_cm-1": 476, "symmetry": "T2", "relative_intensity": 100, "raman_active": true, "kinetic_energy": "O 67%, Cr 33%"}, {"frequency_cm-1": 485, "symmetry": "E", "relative_intensity": null, "raman_active": true, "kinetic_energy": "O 98%"}, {"frequency_cm-1": 527, "symmetry": "T2", "relative_intensity": 0, "raman_active": true, "kinetic_energy": "O 87%"}, {"frequency_cm-1": 601, "symmetry": "T2", "relative_intensity": 12, "raman_active": true, "kinetic_energy": "O 93%", "motion": "stretches Co–O"}, {"frequency_cm-1": 619, "symmetry": "T2", "relative_intensity": 24, "raman_active": true, "kinetic_energy": "O 81%", "motion": "stretches Mg–O"}, {"frequency_cm-1": 640, "symmetry": "A1", "relative_intensity": null, "raman_active": true, "kinetic_energy": "O 95%"}, {"frequency_cm-1": 685, "symmetry": "A1", "relative_intensity": null, "raman_active": true, "kinetic_energy": "O 100%"}]}, "structure": {"cell": {"a": 8.347}, "sites": [["Mg", "4a", 0, 0, 0], ["Co", "4c", 0.25, 0.25, 0.25], ["Cr", "16e", 0.6254, 0.6254, 0.6254], ["O", "16e", 0.3866, 0.3866, 0.3866], ["O", "16e", 0.864, 0.864, 0.864]], "relaxed_in": "r²SCAN+U (U = 2.3 eV on Co and 1 eV on Cr)", "starting_structure": "a calculated one, made by putting other elements into a structure from the Materials Project or the Crystallography Open Database and relaxing it with the learned potential PET-OMat"}, "ground_state": {"method": "r²SCAN+U", "program": "dft", "energy_above_hull_meV_per_atom": 1, "magnetic_order": "antiferromagnetic"}, "notes_on_the_results": {"notes": ["The Born charges, as means over directions and each element's atoms, are 2.24 for Mg, 2.34 for Co, 2.99 for Cr and −2.07 for O. A line's dipole needn't follow from the mean Born charges, since their principal values run from 2.36 to 4.24 for Cr. A flat surface's strongest phonon polariton, at which the permittivity is −1, lies at 700 cm⁻¹, and most of its motion is that of lines of higher frequency than the one at 476 cm⁻¹.", "The remaining notes are on the crystal's structure and ground state.", "In rougher runs, whose k-points may differ, another magnetic order lies only 0.5 meV per Co or Cr atom above the one that is given, and has a gap in r²SCAN+U that is about 0.3 eV narrower.", "In its magnetic order, a distortion strains the crystal by up to 0.5% and shifts atoms by up to 0.02 Å, which is averaged out in the structure that is given."]}, "run_times": {"this_property": ["r²SCAN+U finite-difference Γ-point phonons with their ground state (28 atoms, 32 k-points, spin-polarised): 26 min on 16 vCPUs (Intel Xeon).", "r²SCAN+U single point with Berry-phase polarisation, 51 runs (28 atoms, 48 k-points, spin-polarised): 22 to 86 s each on 16 vCPUs (Intel Xeon), summing to 39 min.", "HSE06 single point (28 atoms, 15 k-points, spin-polarised): 4.1 min on 16 vCPUs (Intel Xeon).", "HSE06 DFPT permittivity and Born charges with their ground state (28 atoms, 15 k-points, further k-points of its own for the field's response, spin-polarised): 4.6 min on 32 vCPUs (Intel Xeon).", "Together these used 21 vCPU-hours."]}}